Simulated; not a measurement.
{"formula": "BaCu2GeSe4", "space_group": "P3_121", "property": "point defect", "of": {"defect": "K on Ba's site"}, "method": {"name": "HSE06 supercell at one k-point, with the atoms held where r²SCAN+rVV10 left them after a search in PBEsol, and corrected for its size", "program": "VASP 6.6.1, with our DFT code for the band gap and the permittivities, and pydefect 0.10.1 for the correction"}, "notes": ["Charges from +1 to −1 were calculated, in a supercell of 72 atoms whose images lie 11.2 Å apart. There, at one mean-value k-point, away from Γ, VASP relaxed eight defect structures with PBEsol, and then, with r²SCAN+rVV10, the best at each charge that the defect held. A relaxation stops, often at its first step in the second functional, once it is predicted to gain under 4 meV more in the first or 8 meV in the second, and that gain is counted. One that runs out of steps may have up to 50 meV left. The size correction (after Kumagai and Oba) uses a static permittivity of 11.7 to 11.9 by axis.", "Only the nearest neighbours are listed, so longer bonds may be left out.", "A shallow level's depth isn't the hybrid's own, since the model takes its mass and permittivity from the study in r²SCAN.", "The remaining notes are on the crystal's structure and ground state.", "r²SCAN+rVV10 puts Cu's and Ag's filled d levels too high, so such a compound's gap is typically 0.6 to 1.1 eV too narrow, and can close."], "caution": "Some of these results are doubtful; see the notes after them.", "values": {"host_band_gap_eV": 1.67, "stable_charges": [0, -1], "transition_levels": [{"charges": "0/-1", "above_valence_band_eV": 0.06, "below_conduction_band_eV": 1.61, "kind": "shallow acceptor"}]}, "structure": {"cell": {"a": 6.493, "c": 16.159}, "sites": [["Ba", "3a", 0.4508, 0, "1/3"], ["Cu", "6c", 0.0752, 0.4289, 0.4217], ["Ge", "3b", 0.2866, 0, "5/6"], ["Se", "6c", 0.0372, 0.5317, 0.0517], ["Se", "6c", 0.1054, 0.7706, 0.4965]], "relaxed_in": "r²SCAN+rVV10", "starting_structure": "a calculated one from the Materials Project"}, "ground_state": {"method": "r²SCAN+rVV10", "program": "our DFT code", "energy_above_hull_meV_per_atom": 10, "magnetic_order": "none"}, "notes_on_the_results": {"notes": ["VASP then ran HSE06 on two of the defect's structures and on the perfect cell, with the atoms held. Those are the states that were stable in r²SCAN or might become so, and the hybrid hasn't tested any other charge. The valence-band top is the perfect cell's highest level, moved by r²SCAN's step from its k-point to the true top, and the gap of 1.7 eV is HSE06's by our DFT code.", "As the Fermi level rises through the gap, the defect's charge goes from 0 to −1. (0/−1) is shallow: no deeper state of its hole was found, and a hydrogen-like model with a calculated band mass of 0.58 free-electron masses binds it by roughly 0.056 eV. No positive state was found to be stable in the gap.", "Counting from the valence-band top, the study from r²SCAN+rVV10's energies, in the same gap, has (0/−1) shallow, about 0.056 eV from the valence-band top by a hydrogen-like model.", "At a charge of −1, it has 8 Se at 3.25 to 3.39 Å and 6 Cu at 3.55 to 4.01 Å, where Ba had 8 Se at 3.30 to 3.37 Å and 6 Cu at 3.56 to 4.00 Å.", "In HSE06 some of the charge is in a band at a charge of 0, so that state is left out.", "These further numbers aren't settled. A state at a charge of 0 isn't counted, since some of the charge is in a band. If it is counted, then by HSE06's own states, at 0 and −1, (0/−1) lies 0.05 eV above the valence-band top. The energy of so spread a hole depends on the cell. At its one k-point, the perfect crystal's highest filled level lies 0.17 eV below the valence-band top, and the hole gains up to 0.07 eV by exchange with itself."], "on_the_method": {"known_error": "Only two deep acceptors' levels were checked, which were 0.06 and 0.13 eV deeper than measured."}}, "run_times": {"this_property": ["Our DFT code, r²SCAN single point, 2 runs (24 atoms): 37 s (36 k-points) and 69 s (72 k-points) on 4 vCPUs (AMD EPYC).", "Our DFT code, r²SCAN single point with band energies, 2 runs (24 atoms, 50 k-points): 24 s (bands at 7 k-points) and 50 s (bands at 51 k-points) on 16 vCPUs (AMD EPYC).", "Our DFT code, r²SCAN single point with band energies (24 atoms, 50 k-points, bands at 3 k-points): 61 s on 4 vCPUs (AMD EPYC).", "Our DFT code, HSE06 single point with band energies (24 atoms, 36 k-points, bands at 3 k-points): 4.2 min on 32 vCPUs (AMD EPYC).", "Our DFT code, r²SCAN single point with band energies (24 atoms, 50 k-points, bands at 4 k-points): 36 s on 4 vCPUs (AMD EPYC).", "Our DFT code, r²SCAN DFPT Γ-point phonons, permittivity and Born charges with their ground state (24 atoms, 50 k-points, 147-point k-mesh for the density and further k-points of its own for the field's response): 8.6 min on 16 vCPUs (AMD EPYC).", "pydefect, finite-size charge corrections, 8 runs: 2 to 3 s each on 4 vCPUs (AMD EPYC), summing to 18 s.", "Its runs, timed or not, include those on the perfect crystal, and the semilocal search for the defect's structures."]}}